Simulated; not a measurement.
{"formula": "Ba5Sb4", "space_group": "Cmce", "property": "surface energy and band edges", "of": {"face": "(0 0 1)", "termination": "2 Ba, with Sb at 0.48 Å beneath it as cut"}, "method": {"name": "r²SCAN+rVV10 on a slab, with HSE06 for the band edges that are marked so", "program": "dft", "known_error": "In our tests on ten faces, ionisation energies were on average 0.4 eV off in HSE06 and 0.8 in r²SCAN, and up to 1.1 and 1.7 too low (MgO), and seven faces' affinities 0.3 and 0.4 eV off on average, and up to 0.9 and 1.2; the surface energy is untested."}, "notes": ["The cut breaks 12.4 Ba–Sb (3.53 to 3.83 Å) bonds per nm², besides 7.5 Ba–Ba (4.00 to 4.29 Å) contacts, for the two new faces together.", "The slab is bare and stoichiometric. A learned potential (PET-OMat) chose its cut and starting positions, from which r²SCAN+rVV10 relaxed it, with its middle held. A reconstruction may have been missed.", "The values leave out spin–orbit coupling."], "caution": "The crystal's structure or ground state is in some doubt; see the notes after the results.", "values": {"surface_energy_J_per_m2": 0.53, "ionisation_energy_eV": 2.32, "electron_affinity_eV": 1.87, "ionisation_energy_hse06_eV": 2.4, "electron_affinity_hse06_eV": 1.67, "gap_at_face_eV": 0.45, "tensile_surface_stress_averaged_over_directions_N_per_m": 0.0, "outer_atoms_move_out_from_slab_middle_A": {"Ba": -0.24}}, "structure": {"cell": {"a": 17.788, "b": 9.055, "c": 9.102}, "sites": [["Ba", "4a", 0, 0, 0], ["Ba", "16g", 0.1462, 0.1697, 0.3342], ["Sb", "8d", 0.1987, 0, 0], ["Sb", "8f", 0, 0.1129, 0.6127]], "relaxed_in": "r²SCAN+rVV10", "starting_structure": "a measured one from the Crystallography Open Database", "slab": {"atoms": 54, "thickness_A": 27.3, "surface_cell": {"a": 9.05, "b": 9.98, "gamma": 117.0}}}, "ground_state": {"method": "r²SCAN+rVV10", "program": "dft", "energy_above_hull_meV_per_atom": 0, "magnetic_order": "none"}, "notes_on_the_results": {"notes": ["The remaining notes are on the crystal's structure and ground state.", "In r²SCAN+rVV10, a gap as narrow as this crystal's is often half the real one, or less."]}, "run_times": {"this_property": ["The learned potential PET-OMat, first guess at the structure, which DFT may not use (18 atoms): 7 s on 4 vCPUs (AMD EPYC).", "The learned potential PET-OMat, screening and relaxations of candidate slabs, 3 runs (at most 128 atoms): from 50 s (1 face) to 10 min (13 faces) on 16 vCPUs (AMD EPYC), summing to 13 min.", "r²SCAN+rVV10 relaxation in a fixed cell, 8 runs (cell with vacuum): from 25 s (36 atoms, 9 k-points, 5 steps) to 4.5 min (108 atoms, 6 k-points, 4 steps) on 16 vCPUs (AMD EPYC), summing to 13 min.", "r²SCAN+rVV10 single point, 14 runs: from 12 s (36 atoms, 4 k-points, cell with vacuum) to 4.2 min (108 atoms, 12 k-points, cell with vacuum) on 16 vCPUs (AMD EPYC), summing to 14 min.", "r²SCAN+rVV10 single point with band energies, 3 runs (cell with vacuum): from 84 s (54 atoms, 16 k-points, bands at 12 k-points) to 7.7 min (108 atoms, 12 k-points, bands at 10 k-points) on 16 vCPUs (AMD EPYC), summing to 11 min.", "r²SCAN+rVV10 single point with band energies, 2 runs (18 atoms, bands at 1 k-point): 17 s (3×3×3 k-mesh) and 23 s (36 k-points) on 4 vCPUs (AMD EPYC).", "HSE06 single point with band energies (18 atoms, 3×3×3 k-mesh, bands at 6 k-points): 57 s on 32 vCPUs (AMD EPYC).", "HSE06 single point, 3 runs (4 k-points, cell with vacuum): from 67 s (36 atoms) to 11 min (72 atoms) on 16 vCPUs (AMD EPYC), summing to 14 min.", "Together these used 18 vCPU-hours.", "These runs were for 4 cuts of its faces together."]}}